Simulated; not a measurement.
{"formula": "TaO2F", "space_group": "Imma", "property": "large polarons", "method": {"name": "r²SCAN, by Fröhlich's model and Feynman's solution of it, from the band masses, the Born charges and the vibrations at Γ", "program": "dft", "known_error": "In our tests on six simple semiconductors and halides, the electrons' coupling lay within 20% of the value that follows from measurements in five (listed by Devreese, arXiv:cond-mat/0004497) and was half of it in CuCl (whose measured phonon we took from memory), and holes, edges of d or f bands and compounds of Pb, Bi or Po weren't tested."}, "notes": ["Spin–orbit coupling is left out. Where an edge is made of the levels of Ta, other than s levels, it can change that carrier's mass severalfold, and the other values change with the mass.", "Masses are in electron masses, at the polar phonons' energy from each band edge, and α is the Fröhlich coupling. The model leaves out short-range forces, which can trap a carrier whatever its α.", "The remaining notes are on the crystal's structure and ground state.", "In a wide-gap oxide of Ti, V, Nb, Ta, Mo or W, the gap in r²SCAN is typically 0 to 15% below the measured edge of absorption, by our tests.", "With spin–orbit coupling a gap in r²SCAN is usually too narrow, so it needn't be nearer the real one than the gap without."], "caution": "Some of these results are doubtful; see the notes after them.", "structure": {"cell": {"a": 5.615, "b": 7.666, "c": 5.637}, "sites": [["Ta", "4e", 0, 0.25, 0.0288], ["O", "4a", 0, 0, 0], ["O", "4c", 0.25, 0.25, 0.25], ["F", "4d", 0.25, 0.25, 0.75]], "relaxed_in": "r²SCAN", "starting_structure": "a calculated one from the Open Quantum Materials Database"}, "values": {"electron_frohlich_coupling": null, "electron_polaron_binding_meV": null, "electron_polaron_mass_m_e": null, "hole_frohlich_coupling": null, "hole_polaron_binding_meV": null, "hole_polaron_mass_m_e": null, "mean_longitudinal_polar_phonon_meV": null}, "ground_state": {"method": "r²SCAN", "program": "dft", "energy_above_hull_meV_per_atom": 38, "magnetic_order": "none"}, "notes_on_the_results": {"notes": ["A vibration at Γ is too near zero to tell whether the crystal would distort. It lies at 28i cm⁻¹, and its kinetic energy is 67% O and 33% F.", "ε∞ is 3.93. What follows is for the undistorted crystal, and leaves out any vibration that stays imaginary with the long wave's own field. By the others, 1/ε∞ − 1/ε₀, as a mean over directions, is 0.234. The longitudinal polar modes that screen most lie between 38 and 118 meV. One mean stands for them only roughly. Of all this, only ε∞ counts as a value.", "Electrons, at Γ: the conductivity mass is 0.65, and α uses ⟨√m⟩² = 0.84. Summed over the polar modes, α is 2.76, and with a mean phonon of 83 meV the length √(ħ/2mω) is 7.4 Å. The polaron is bound by 239 meV, and its mass is 1.5. With the band's anisotropy, the coupling is taken to add to the polaron's mass as α = 3.72 would in a round band. By direction and band, the masses run from about 0.34 to 5.3 or more, so one mass stands for them only roughly. None of these numbers for the electrons counts as a value, since the crystal may distort.", "Holes, at Γ: the conductivity mass is 1.4, and α uses ⟨√m⟩² = 2.1, over 2 bands. Summed over the polar modes, α is 4.52, and with a mean phonon of 81 meV the length √(ħ/2mω) is 4.8 Å. The polaron is bound by 391 meV, and its mass is 5.4. The bands' mixing, which is left out, would make the polaron heavier. By direction and band, the masses run from about 0.74 to 8.5 or more, so one mass stands for them only roughly. So heavy a carrier, with so short a length, may really be a small polaron, which this model doesn't describe. At 0.79 Å⁻¹ from this edge the band is still within 0.02 eV of it, where even the heaviest fitted mass would put it 0.28 eV away. So the band is flatter along that way than the model takes it to be, or has another valley there, and these carriers' values are rough. None of these numbers for the holes counts as a value, since the crystal may distort.", "The remaining notes are on the crystal's structure and ground state.", "The crystal lies 38 meV per atom above another structure of this formula, one from our own calculations in space group P3_121."]}, "run_times": {"this_property": ["r²SCAN DFPT Γ-point phonons, permittivity and Born charges with their ground state (8 atoms, 4×4×4 k-mesh, further k-points of its own for the field's response): 14 s on 16 vCPUs (AMD EPYC).", "r²SCAN DFPT Γ-point phonons with their ground state (8 atoms, 300 k-points): 19 s on 16 vCPUs (AMD EPYC).", "r²SCAN single point with band energies, 4 runs (8 atoms, 4×4×4 k-mesh): from 5 s (bands at 34 k-points) to 10 s (bands at 56 k-points) on 4 vCPUs (AMD EPYC), summing to 29 s.", "Together these used 11 vCPU-minutes."]}}